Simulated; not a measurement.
{"formula": "V4CuAuC2", "space_group": "P-6m2", "property": "electric field gradients and quadrupole couplings", "method": {"name": "r²SCAN", "program": "dft", "known_error": "These runs use's own PAW data, which differ from the ground state's."}, "notes": ["The gradients are for atoms at rest. Vzz is the tensor's principal value of largest size. A coupling is the size of eQVzz/h, for the isotope's tabulated quadrupole moment Q (Stone, IAEA, INDC(NDS)-0833, 2021). A site's number counts its element's sites in the structure's order.", "Spin–orbit coupling is left out, which can move the gradients at and beside Au. In our tests it moved some heavy elements' by next to nothing, and Bi's in Bi₂Se₃ by over half."], "caution": "Some of these results are doubtful; see the notes after them.", "values": {"sites": {"V1": {"Vzz_1e21_V_per_m2": 2.21, "asymmetry": 0.0, "isotope": "51V", "quadrupole_coupling_size_MHz": 2.78, "highest_NQR_line_MHz": 0.595}, "V2": {"Vzz_1e21_V_per_m2": 2.34, "asymmetry": 0.0, "isotope": "51V", "quadrupole_coupling_size_MHz": 2.94, "highest_NQR_line_MHz": 0.631}, "Cu": {"Vzz_1e21_V_per_m2": -4.58, "asymmetry": 0.0, "isotope": "63Cu", "quadrupole_coupling_size_MHz": 24.3, "highest_NQR_line_MHz": 12.2}, "Au": {"Vzz_1e21_V_per_m2": -18.7, "asymmetry": 0.0, "Vzz_axis": "along c", "isotope": "197Au", "quadrupole_coupling_size_MHz": 247, "highest_NQR_line_MHz": 123}, "C": {"Vzz_1e21_V_per_m2": 0.05, "asymmetry": 0.0}}}, "structure": {"cell": {"a": 2.902, "c": 12.998}, "sites": [["V", "2g", 0, 0, 0.3262], ["V", "2h", "1/3", "2/3", 0.1589], ["Cu", "1a", 0, 0, 0], ["Au", "1d", "1/3", "2/3", 0.5], ["C", "2i", "2/3", "1/3", 0.2426]], "relaxed_in": "r²SCAN", "starting_structure": "a calculated one from the Open Quantum Materials Database"}, "ground_state": {"method": "r²SCAN", "program": "dft", "energy_above_hull_meV_per_atom": 95, "magnetic_order": "none"}, "notes_on_the_results": {"notes": ["By Löwdin's projections in the DFT code, Au's d orbitals hold 9.60 electrons, and dxy + dx²−y² − (dxz + dyz)/2 − dz² is +0.07, with z along the axis of Vzz. These counts move charge from anions to cations, so they compare only between sites with like neighbours, and to about 0.03 electron. A positive imbalance makes Vzz more positive, but uneven p orbitals, which aren't counted, often outweigh it.", "The gradient at Au is less sure than the known error says. Those of linear gold(I) were 11 to 38% too small, and those of square-planar gold(III) up to 1.9 mm/s off, most of all where the measured one is near zero.", "At V1, V2, Cu and C, a coarser mesh of k-points may change the gradient by up to a quarter, or by 0.04 × 10²¹ V/m² where it is small."]}, "run_times": {"this_property": ["r²SCAN single point with electric field gradients (8 atoms, 5,488 k-points): 2.4 min on 4 vCPUs (Intel Xeon).", "r²SCAN single point with electric field gradients on a coarser k-mesh as a check (8 atoms, 2,420 k-points): 42 s on 4 vCPUs (Intel Xeon).", "r²SCAN single point (8 atoms, 1,156 k-points): 43 s on 4 vCPUs (Intel Xeon).", "Together these used 15 vCPU-minutes."]}}